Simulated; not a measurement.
{"material": "amorphous SiO₂/largely crystalline HfO₂ with an oxide layer of 50% Ce and 50% Cs, at 3.6×10¹⁴ cations/cm²", "family": "thinner and thicker dipole layers between amorphous silica and largely crystalline hafnia", "design": {"dopant": "Ce", "codopant": "Cs", "share": 50, "cations": 4}, "added_cations_1e14_per_cm2": {"Ce": 1.81, "Cs": 1.81}, "method": "Learned potentials made this structure. NEP89 quenched the two films, and PET-MAD relaxed them, and then, with every mass set to 25 u, melted the middle of the stack at 5000 K, held it at 3200 K for 4.5 ps, cooled it to 1400 K in 9 ps and then to 100 K, and relaxed it. r²SCAN at 500 eV (PAW, Γ point, dipole correction) then relaxed it for up to 12 steps, towards 0.12 eV/Å. Atoms tagged 0 stayed where the potentials put them, and those tagged 2 moved as one body. The undoped stacks' and crystalline oxides' values were calculated beforehand in the DFT code, with the same PAW files. A threshold shift is the vacuum step of a blank, which is the same stack with a layer of HfO₂, less this stack's. The blank's layer has as many cations as this one. What HSE06 adds to the blank is taken from a blank with eight. No cell was tested for whether bonds still join the silica to the hafnia.", "check_against_measurements": "At this dose the method failed its check. With La, Al and Y, mean shifts from the blank were 0.165 V off, where predicting no shift gives 0.166, though the three came out in the measured order. From the stack with no layer, which wasn't the check's zero, they were 0.05 V off. The measured values were interpolated or scaled from other doses, and the other elements and quantities are unchecked at this one. No measured shift was compared for Ce. No measured shift was compared for Cs.", "limits": "There is no silicon channel, gate metal or fixed charge, and the layer was put at the interface by hand. The potentials have no explicit long-range electrostatics. PET-MAD's energies favour large dipoles more than r²SCAN's do, so it probably exaggerates differences between layers. The slab's free faces can set its gap. The melt's height is fixed by an assumed volume for each oxide, which the added thickness mostly repeats.", "note": "This is one small glass. Its step scatters from glass to glass by 0.6 to 1.2 V, depending on the layer, so only the mean of many is a prediction. A state's shares are as the DFT code divides it among the atoms, and another division would give other shares.", "zero_of_the_shifts": "The blank only adds HfO₂ to HfO₂, which should shift nothing, yet its vacuum step lies 0.21 ± 0.05 V from that of the stack with no layer, for an unknown cause. So the zero of these shifts is unsure by about that much, and those from the blank were mostly more negative than the measured ones.", "threshold_shift_of_all_cells_V": {"mean": -0.886, "standard_error": 0.075, "cells": 119, "mean_from_the_stack_with_no_layer": -0.658}, "r2SCAN": {"vacuum_step_hafnia_less_silica_eV": 0.571, "slab_gap_eV": 0.995, "highest_filled_state_shares": {"Si": 0.0, "O": 0.96, "Hf": 0.04, "Cs": 0.0, "Ce": 0.0}, "lowest_empty_state_shares": {"Si": 0.0, "O": 0.05, "Hf": 0.0, "Cs": 0.0, "Ce": 0.94}, "threshold_shift_V": -2.103, "largest_force_left_eV_per_angstrom": 0.116, "dopants": {"Ce": {"effective_coordination_number": 5.22, "oxygen_bond_angstrom": 2.267, "share_of_its_oxygens_on_Si": 0.09, "share_of_its_oxygens_on_Hf": 0.91}, "Cs": {"effective_coordination_number": 7.37, "oxygen_bond_angstrom": 3.121, "share_of_its_oxygens_on_Si": 0.68, "share_of_its_oxygens_on_Hf": 0.42}}, "Si_O_Si_bridges": 45, "oxygens_on_one_Si": 6, "O_O_bonds": 0}, "structure_from_the_learned_potentials": {"cell_angstrom": [10.5, 10.5, 28.0], "elements": "Si O O Si O O O O O O O O O O Si O O O O Si O Si O Si O O O Si O O Si O Si Si O O O O O Si O O Si Si Si Si Si O O O O O O Si Si O O O Si Si Si Si O O O O O O Si Si O O O O Hf O O Hf Hf O O Hf O O O O O Hf Hf O O Hf Hf O O Hf O O O O O Hf O O O Hf Hf Hf O O Hf O O O Hf O O O O O O O O Hf O Hf Hf Hf Hf O O O O O O O O Hf Hf Hf Hf O O O Cs O Ce O O Ce O O Cs", "tags": "100111110011010010000000101011011001100100010100000110010011110011111001221221222221111112221121211121212221121212221122112211212111221212221111111111111", "positions_angstrom": [[5.357, 5.082, 9.84], [6.033, 1.217, 6.21], [3.886, 8.082, 8.526], [3.081, 4.42, 11.614], [1.577, 1.076, 12.276], [0.126, 6.709, 11.719], [10.445, 0.832, 8.857], [6.663, 4.265, 10.418], [4.447, 2.524, 7.936], [1.002, 2.716, 5.173], [6.952, 4.41, 13.121], [8.539, 0.341, 10.147], [8.086, 0.843, 7.896], [1.718, 7.71, 9.772], [3.244, 1.565, 8.466], [6.092, 9.52, 7.742], [0.856, 4.653, 16.835], [9.304, 9.105, 7.944], [6.905, 5.936, 5.938], [1.547, 9.244, 5.777], [5.449, 5.414, 8.189], [9.769, 4.477, 8.406], [0.288, 3.91, 7.305], [2.596, 6.413, 5.9], [6.376, 9.773, 12.654], [10.462, 9.365, 5.498], [10.069, 8.85, 10.361], [6.982, 0.121, 6.912], [3.642, 5.629, 12.611], [3.879, 4.48, 10.181], [2.14, 1.703, 5.788], [9.134, 4.505, 11.647], [4.807, 6.815, 12.327], [4.805, 9.402, 8.713], [7.857, 9.764, 5.844], [8.992, 3.155, 9.03], [1.466, 4.497, 11.492], [8.753, 5.523, 7.715], [1.642, 5.239, 5.302], [2.951, 1.546, 11.606], [5.622, 3.816, 6.037], [9.032, 7.354, 5.881], [8.516, 5.862, 6.151], [8.943, 1.552, 9.068], [4.952, 2.414, 6.386], [0.912, 10.297, 13.073], [9.152, 8.893, 6.309], [4.192, 6.049, 5.88], [2.104, 0.169, 5.236], [2.278, 7.878, 5.195], [9.487, 4.816, 5.29], [2.802, 1.802, 9.994], [1.364, 8.982, 12.157], [5.515, 5.344, 6.553], [2.284, 7.912, 8.277], [5.417, 9.502, 10.19], [2.138, 6.531, 7.455], [2.01, 1.713, 7.424], [9.679, 9.95, 9.298], [0.774, 8.04, 11.043], [0.028, 5.169, 11.19], [7.604, 3.791, 11.775], [3.814, 0.082, 8.304], [1.738, 9.137, 7.38], [10.469, 5.296, 9.57], [1.666, 9.938, 14.441], [5.348, 6.419, 10.81], [4.101, 0.47, 11.905], [5.037, 9.67, 11.774], [0.465, 4.179, 5.715], [3.65, 2.209, 5.438], [4.18, 8.314, 12.141], [7.27, 10.132, 22.761], [2.022, 3.121, 22.778], [7.527, 4.671, 18.368], [2.022, 10.125, 22.766], [4.465, 6.618, 22.827], [1.685, 8.442, 18.665], [5.894, 3.121, 21.287], [9.709, 3.124, 22.824], [7.269, 3.128, 22.754], [0.649, 10.126, 21.294], [9.711, 6.628, 22.818], [6.314, 8.06, 16.72], [1.134, 8.455, 16.79], [6.09, 10.037, 19.177], [8.585, 2.687, 18.518], [10.129, 3.282, 15.725], [1.622, 4.804, 18.66], [2.022, 6.628, 22.777], [4.465, 3.116, 22.822], [0.651, 3.127, 21.303], [4.743, 6.682, 17.393], [0.756, 3.067, 19.186], [10.034, 4.875, 21.009], [4.581, 1.264, 15.704], [2.058, 8.373, 20.814], [4.103, 3.232, 15.366], [3.402, 2.975, 12.256], [0.748, 10.159, 19.169], [7.306, 8.375, 20.809], [6.159, 8.663, 14.706], [10.032, 8.377, 21.003], [3.696, 7.056, 15.592], [2.061, 4.878, 20.821], [8.564, 8.376, 22.391], [3.314, 1.368, 22.4], [6.965, 1.341, 18.667], [0.914, 6.62, 19.141], [7.308, 4.883, 20.805], [10.14, 1.316, 18.525], [4.465, 10.118, 22.825], [8.292, 6.603, 18.436], [9.711, 10.126, 22.817], [8.561, 1.376, 22.388], [7.305, 1.376, 20.803], [0.166, 1.708, 16.703], [5.903, 7.004, 13.489], [10.033, 1.379, 21.004], [4.778, 1.369, 21.003], [8.541, 10.481, 18.371], [8.5, 4.318, 16.434], [4.783, 4.872, 21.012], [3.314, 8.368, 22.4], [8.668, 2.384, 14.582], [7.932, 0.809, 13.444], [8.561, 4.875, 22.392], [7.249, 8.325, 18.634], [5.895, 10.122, 21.292], [7.756, 2.205, 11.861], [9.827, 0.063, 13.127], [4.604, 9.821, 14.878], [2.058, 1.38, 20.815], [4.781, 8.369, 21.009], [5.82, 6.902, 19.128], [7.271, 6.627, 22.77], [3.321, 5.197, 17.704], [0.652, 6.626, 21.3], [5.9, 6.622, 21.297], [3.317, 4.869, 22.405], [2.79, 9.1, 15.864], [3.51, 8.278, 17.945], [6.141, 1.708, 14.255], [6.061, 1.64, 16.895], [7.745, 7.389, 9.928], [1.056, 3.946, 14.435], [6.731, 3.587, 15.123], [7.725, 9.762, 14.802], [6.188, 3.221, 19.19], [2.69, 4.816, 15.361], [3.163, 0.352, 16.714], [6.088, 5.087, 16.983], [9.465, 7.274, 15.5]]}, "structure_after_r2SCAN": {"cell_angstrom": [10.5, 10.5, 28.0], "elements": "Si O O Si O O O O O O O O O O Si O O O O Si O Si O Si O O O Si O O Si O Si Si O O O O O Si O O Si Si Si Si Si O O O O O O Si Si O O O Si Si Si Si O O O O O O Si Si O O O O Hf O O Hf Hf O O Hf O O O O O Hf Hf O O Hf Hf O O Hf O O O O O Hf O O O Hf Hf Hf O O Hf O O O Hf O O O O O O O O Hf O Hf Hf Hf Hf O O O O O O O O Hf Hf Hf Hf O O O Cs O Ce O O Ce O O Cs", "tags": "100111110011010010000000101011011001100100010100000110010011110011111001221221222221111112221121211121212221121212221122112211212111221212221111111111111", "positions_angstrom": [[5.39, 5.113, 9.82], [6.033, 1.217, 6.21], [3.886, 8.082, 8.526], [3.128, 4.429, 11.594], [1.49, 1.149, 12.135], [0.174, 6.735, 11.708], [10.426, 0.862, 8.863], [6.747, 4.356, 10.323], [4.447, 2.524, 7.936], [1.002, 2.716, 5.173], [6.95, 4.497, 12.977], [8.523, 0.302, 10.136], [8.086, 0.843, 7.896], [1.772, 7.697, 9.787], [3.244, 1.565, 8.466], [6.092, 9.52, 7.742], [0.819, 4.858, 16.616], [9.304, 9.105, 7.944], [6.905, 5.936, 5.938], [1.547, 9.244, 5.777], [5.449, 5.414, 8.189], [9.769, 4.477, 8.406], [0.288, 3.91, 7.305], [2.596, 6.413, 5.9], [6.368, 9.832, 12.564], [10.462, 9.365, 5.498], [10.167, 8.889, 10.318], [6.982, 0.121, 6.912], [3.676, 5.649, 12.584], [3.946, 4.456, 10.182], [2.14, 1.703, 5.788], [9.192, 4.54, 11.626], [4.822, 6.847, 12.295], [4.805, 9.402, 8.713], [7.857, 9.764, 5.844], [8.99, 3.159, 9.032], [1.528, 4.534, 11.412], [8.753, 5.523, 7.715], [1.642, 5.239, 5.302], [2.915, 1.586, 11.568], [5.622, 3.816, 6.037], [9.032, 7.354, 5.881], [8.516, 5.862, 6.151], [8.914, 1.555, 9.095], [4.952, 2.414, 6.386], [0.877, 10.385, 12.989], [9.152, 8.893, 6.309], [4.192, 6.049, 5.88], [2.104, 0.169, 5.236], [2.278, 7.878, 5.195], [9.487, 4.816, 5.29], [2.794, 1.854, 9.967], [1.384, 9.021, 12.164], [5.515, 5.344, 6.553], [2.284, 7.912, 8.277], [5.409, 9.521, 10.181], [2.138, 6.531, 7.455], [2.01, 1.713, 7.424], [9.686, 9.964, 9.278], [0.832, 8.067, 11.043], [0.083, 5.196, 11.161], [7.647, 3.851, 11.682], [3.814, 0.082, 8.304], [1.738, 9.137, 7.38], [10.487, 5.318, 9.544], [1.672, 10.169, 14.35], [5.326, 6.462, 10.765], [4.027, 0.473, 11.869], [4.996, 9.703, 11.746], [0.465, 4.179, 5.715], [3.65, 2.209, 5.438], [4.164, 8.335, 12.129], [7.195, 10.339, 22.533], [1.947, 3.328, 22.55], [7.473, 4.86, 18.215], [1.947, 10.333, 22.538], [4.39, 6.825, 22.599], [1.627, 8.637, 18.463], [5.82, 3.328, 21.058], [9.634, 3.332, 22.596], [7.194, 3.336, 22.526], [0.574, 10.334, 21.066], [9.636, 6.835, 22.59], [6.254, 8.208, 16.549], [1.103, 8.622, 16.578], [6.025, 10.241, 18.932], [8.523, 2.906, 18.305], [10.088, 3.466, 15.538], [1.584, 5.003, 18.466], [1.947, 6.835, 22.548], [4.391, 3.323, 22.594], [0.576, 3.334, 21.075], [4.723, 6.831, 17.215], [0.683, 3.288, 18.953], [9.96, 5.083, 20.781], [4.544, 1.421, 15.5], [1.983, 8.581, 20.586], [4.063, 3.388, 15.177], [3.402, 2.982, 12.251], [0.675, 10.353, 18.933], [7.231, 8.582, 20.581], [6.162, 8.793, 14.575], [9.958, 8.584, 20.775], [3.656, 7.17, 15.384], [1.986, 5.086, 20.593], [8.489, 8.583, 22.163], [3.239, 1.576, 22.171], [6.904, 1.541, 18.462], [0.859, 6.815, 18.906], [7.233, 5.091, 20.577], [10.087, 1.519, 18.336], [4.39, 10.326, 22.597], [8.24, 6.807, 18.234], [9.636, 10.333, 22.589], [8.486, 1.583, 22.16], [7.23, 1.584, 20.575], [0.134, 1.908, 16.514], [5.962, 7.06, 13.406], [9.959, 1.586, 20.776], [4.703, 1.576, 20.775], [8.481, 10.689, 18.166], [8.451, 4.5, 16.216], [4.708, 5.079, 20.784], [3.239, 8.575, 22.172], [8.649, 2.509, 14.417], [7.924, 0.923, 13.354], [8.486, 5.083, 22.163], [7.213, 8.54, 18.445], [5.821, 10.329, 21.064], [7.781, 2.262, 11.693], [9.788, 0.081, 13.008], [4.606, 9.948, 14.721], [1.983, 1.588, 20.587], [4.707, 8.577, 20.781], [5.767, 7.075, 18.923], [7.196, 6.834, 22.542], [3.281, 5.351, 17.486], [0.577, 6.834, 21.072], [5.826, 6.829, 21.069], [3.242, 5.076, 22.177], [2.804, 9.247, 15.721], [3.454, 8.42, 17.735], [6.119, 1.815, 14.071], [6.026, 1.886, 16.667], [7.819, 7.455, 10.335], [0.998, 4.148, 14.228], [6.686, 3.723, 15.008], [7.717, 9.899, 14.721], [6.116, 3.426, 18.957], [2.64, 4.995, 15.206], [3.191, 0.496, 16.569], [6.05, 5.253, 16.775], [9.468, 7.393, 15.346]]}, "run_times": ["melt and quench of 2 cells with the learned potential PET-MAD, 64 runs (153 atoms): 3,071 to 5,132 s each on 4 vCPUs (AMD EPYC, Intel Xeon).", "r²SCAN relaxation, 125 runs (153 atoms): 310 to 4,930 s each on 16 vCPUs (AMD EPYC, Intel Xeon).", "HSE06 single point, 4 runs (153 atoms): 398 to 984 s each on 16 vCPUs (AMD EPYC, Intel Xeon).", "r²SCAN relaxation, with no result as it passed its time limit: 21,604 s on 16 vCPUs (AMD EPYC)."]}